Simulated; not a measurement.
{"formula": "Ba3Sr9Al4O16F4", "space_group": "P422", "property": "band gap under pressure", "method": {"name": "r²SCAN, from cells of slightly less and more volume with the shape and atoms relaxed, at 0 K", "program": "dft", "known_error": "In our tests of r²SCAN on nine mostly stiff crystals without moments, the gap's dE/d ln V was on average 1.0 eV from the measured one and its dE/dP 7 meV per GPa, though a soft crystal's error per GPa can be many times that."}, "notes": ["The remaining notes are on the crystal's structure and ground state.", "The gap in r²SCAN is typically 20 to 30% too narrow, by our tests."], "caution": "Some of these results are doubtful; see the notes after them.", "values": {"gap_slope_with_pressure_meV_per_GPa": null, "gap_slope_with_log_volume_eV": null, "least_direct_gap_slope_with_log_volume_eV": null, "hydrostatic_bulk_modulus_GPa": 99.2}, "structure": {"cell": {"a": 6.868, "c": 11.187}, "sites": [["Ba", "1a", 0, 0, 0], ["Ba", "1b", 0, 0, 0.5], ["Ba", "1c", 0.5, 0.5, 0], ["Sr", "1d", 0.5, 0.5, 0.5], ["Sr", "8p", 0.1694, 0.3322, 0.2512], ["Al", "2e", 0.5, 0, 0], ["Al", "2f", 0.5, 0, 0.5], ["O", "8p", 0.1396, 0.3616, 0.8963], ["O", "8p", 0.1429, 0.3633, 0.6024], ["F", "2g", 0, 0, 0.2515], ["F", "2h", 0.5, 0.5, 0.2567]], "relaxed_in": "r²SCAN", "starting_structure": "a calculated one from the Materials Project"}, "ground_state": {"method": "r²SCAN", "program": "dft", "energy_above_hull_meV_per_atom": 0, "band_gap_eV": 5.2, "magnetic_order": "none"}, "notes_on_the_results": {"notes": ["With 2% less and more volume (steps of 0.02 in ln V), and the shape and atoms relaxed, the pressure changes by +2.07 and −1.90 GPa, which is a bulk modulus of 99.2 GPa. Each 1% of volume changes a by 0.37% and c by 0.25%.", "The r²SCAN gap changes by +106 meV when squeezed and by −181 meV when stretched. Those make no single slope. The squeezed side alone gives a dE/d ln V of −5.30 eV and the stretched side −9.07, and neither counts as a result.", "The least direct gap changes by +58 meV when squeezed and by −110 meV when stretched. Those make no single slope. The squeezed side alone gives a dE/d ln V of −2.90 eV and the stretched side −5.51, and neither counts as a result."]}, "run_times": {"this_property": ["r²SCAN relaxation in a fixed cell, 5 runs (36 atoms, 72 k-points): from 22 s (1 step) to 42 s (4 steps) on 16 vCPUs (AMD EPYC), summing to 2.8 min.", "r²SCAN single point with band energies, 3 runs (36 atoms, 16 k-points, bands at 21 k-points): 17 to 18 s each on 16 vCPUs (AMD EPYC), summing to 52 s.", "Together these used 58 vCPU-minutes."]}}